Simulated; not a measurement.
{"material": "amorphous SiO₂/largely crystalline HfO₂ with an oxide layer of 75% Al and 25% Ho", "family": "dipole layers between amorphous silica and largely crystalline hafnia", "design": {"dopant": "Al", "codopant": "Ho", "share": 25}, "added_cations_1e14_per_cm2": {"Al": 5.44, "Ho": 1.81}, "method": "Learned potentials made this structure. NEP89 quenched the two films, and PET-MAD relaxed them, and then, with every mass set to 25 u, melted the middle of the stack at 5000 K, held it at 3200 K for 4.5 ps, cooled it to 1400 K in 9 ps and then to 100 K, and relaxed it. r²SCAN in our DFT code at 500 eV (PAW, Γ point, dipole correction) then relaxed it for up to 12 steps, towards 0.12 eV/Å. Atoms tagged 0 stayed where the potentials put them, and those tagged 2 moved as one body. The undoped stacks' and crystalline oxides' values were calculated beforehand in our DFT code, with the same PAW files. A threshold shift is the vacuum step of a blank, which is the same stack with a layer of HfO₂, less this stack's. The learned potential is poor for open 4f shells, so it melted Y in place of Ho, and only the DFT relaxation tells the two apart. There Ho is trivalent, with its 4f electrons held in the core, so their levels are left out of the gap.", "check_against_measurements": "This method missed its check: for six elements, differences between mean shifts were 0.32 V off, where 0.25 was allowed and predicting no change gives 0.44. That supports a large change's direction, and not its size. The other quantities are unchecked. Measured with Al alone, in other stacks: +40 mV for each 10¹⁴/cm² (Suarez-Segovia et al., IEEE Electron Device Letters), and +0.12 V for 0.56 nm of its oxide (Zheng et al., IEEE Transactions on Electron Devices, 2022). No measured shift was compared for Ho.", "limits": "There is no silicon channel, gate metal or fixed charge, and the layer was put at the interface by hand. The potentials have no explicit long-range electrostatics. PET-MAD's energies favour large dipoles more than r²SCAN's do, so it probably exaggerates differences between layers. The slab's free faces can set its gap. The melt's height is fixed by an assumed volume for each oxide, which the added thickness mostly repeats.", "note": "This is one small glass. Its step scatters from glass to glass by 0.6 to 1.2 V, depending on the layer, so only the mean of many is a prediction. A state's shares are as our DFT code divides it among the atoms, and another division would give other shares.", "caution": "Some of these results are doubtful; see the notes after them.", "zero_of_the_shifts": "The blank only adds HfO₂ to HfO₂, which should shift nothing, yet its vacuum step lies 0.26 ± 0.05 V from that of the stack with no layer, for an unknown cause. So the zero of these shifts is unsure by about that much, and those from the blank were mostly more negative than the measured ones.", "threshold_shift_of_all_cells_V": {"mean": 0.084, "standard_error": 0.072, "cells": 127, "mean_from_the_stack_with_no_layer": 0.348}, "r2SCAN": {"vacuum_step_hafnia_less_silica_eV": -0.608, "slab_gap_eV": 4.337, "highest_filled_state_shares": {"O": 0.96, "Si": 0.0, "Hf": 0.04, "Al": 0.0, "Ho": 0.0}, "lowest_empty_state_shares": {"O": 0.39, "Si": 0.0, "Hf": 0.6, "Al": 0.0, "Ho": 0.01}, "threshold_shift_V": -1.246, "largest_force_left_eV_per_angstrom": 0.081, "dopants": {"Al": {"effective_coordination_number": 3.91, "oxygen_bond_angstrom": 1.764, "share_of_its_oxygens_on_Si": 0.52, "share_of_its_oxygens_on_Hf": 0.52}, "Ho": {"effective_coordination_number": 4.66, "oxygen_bond_angstrom": 2.197, "share_of_its_oxygens_on_Si": 0.1, "share_of_its_oxygens_on_Hf": 0.9}}, "Si_O_Si_bridges": 40, "oxygens_on_one_Si": 15, "O_O_bonds": 0}, "structure_from_the_learned_potentials": {"cell_angstrom": [10.5, 10.5, 29.0], "elements": "O O O O O O O O O O Si O O Si O Si O Si Si Si O O Si O Si Si O O O O O O O O O Si Si Si Si O O O O Si Si Si Si O O O O O O Si O Si Si Si O Si Si O O O Si O O O O O O O Hf O O Hf O O O Hf Hf O Hf O Hf Hf Hf Hf O Hf O O Hf O O O Hf Hf Hf O O O O O O O O O O O O Hf Hf O Hf Hf O O O Hf O O Hf O O O O O Hf O O O O O O Hf O O Hf O O O O Hf O O O Al Ho O Al Al O O O Al Ho Al O O Al O O O", "tags": "00000010100110011001011100111000000101111111001101010010101110101011111111121122221111221121212211222221111222121122121111112121212212212211222211111111111111111111", "positions_angstrom": [[5.554, 1.892, 6.413], [6.562, 4.452, 5.905], [10.26, 9.547, 7.85], [0.335, 1.472, 8.969], [4.855, 10.169, 7.778], [3.696, 0.195, 5.437], [0.352, 5.987, 10.576], [0.95, 10.071, 5.524], [2.029, 5.487, 12.519], [6.982, 8.707, 7.878], [5.445, 3.518, 6.707], [3.444, 7.117, 13.91], [5.359, 1.016, 12.666], [2.313, 3.588, 6.341], [0.058, 5.784, 8.116], [3.35, 7.161, 9.584], [4.392, 4.671, 19.616], [0.138, 5.9, 6.502], [1.889, 1.726, 8.573], [3.493, 8.085, 12.623], [4.656, 7.613, 8.683], [1.871, 7.749, 9.079], [2.933, 1.514, 16.499], [7.97, 3.78, 9.924], [2.177, 0.62, 5.897], [10.296, 10.442, 9.179], [6.089, 3.41, 11.698], [2.128, 8.916, 12.511], [8.47, 3.067, 12.524], [8.821, 9.131, 5.82], [3.919, 3.954, 6.249], [5.776, 3.847, 8.297], [0.394, 7.495, 6.152], [2.238, 0.575, 7.505], [6.264, 9.827, 5.637], [5.972, 10.079, 13.102], [7.304, 8.705, 6.265], [5.137, 2.57, 12.9], [1.177, 6.237, 9.224], [10.186, 9.744, 12.914], [8.772, 10.172, 9.774], [6.239, 5.624, 10.286], [3.743, 7.505, 11.108], [0.74, 4.955, 11.77], [7.601, 5.665, 6.347], [6.919, 4.729, 9.101], [7.44, 10.292, 10.633], [4.841, 9.0, 12.894], [7.612, 5.646, 7.97], [2.753, 5.619, 9.356], [9.173, 5.46, 5.901], [1.631, 0.951, 12.377], [2.057, 3.175, 7.888], [10.387, 9.056, 6.308], [0.686, 9.875, 10.431], [5.102, 0.3, 6.293], [6.131, 5.169, 11.829], [5.566, 8.991, 8.643], [3.614, 3.011, 12.477], [1.03, 10.018, 12.032], [7.623, 2.836, 11.18], [7.103, 7.134, 5.81], [4.814, 5.461, 12.565], [1.957, 2.213, 5.475], [8.647, 4.529, 13.311], [1.336, 4.87, 5.991], [6.098, 9.569, 10.071], [7.446, 5.465, 12.696], [3.069, 5.817, 17.52], [7.382, 9.842, 12.241], [2.792, 1.713, 9.894], [8.611, 4.629, 14.927], [10.448, 7.708, 16.186], [6.825, 0.658, 17.338], [8.326, 7.262, 19.957], [1.276, 7.316, 22.031], [4.746, 9.09, 16.319], [6.646, 10.18, 14.596], [8.276, 5.951, 23.507], [10.026, 4.651, 23.136], [4.779, 2.067, 22.034], [4.779, 5.948, 23.503], [6.526, 4.662, 19.312], [8.751, 4.56, 19.306], [4.96, 3.766, 16.063], [6.595, 8.205, 19.243], [6.524, 9.9, 23.133], [6.529, 4.655, 23.134], [8.812, 7.858, 14.968], [6.515, 0.992, 19.286], [6.525, 8.428, 21.741], [7.464, 8.523, 17.391], [1.276, 2.066, 22.035], [1.094, 4.426, 19.195], [1.275, 8.756, 23.556], [8.274, 0.698, 23.51], [2.835, 6.226, 15.6], [9.948, 6.281, 19.3], [10.024, 9.902, 23.134], [3.027, 3.177, 21.749], [10.027, 3.178, 21.747], [8.273, 8.757, 23.553], [4.78, 3.508, 23.56], [10.015, 9.743, 16.078], [1.958, 8.131, 16.019], [2.986, 8.405, 18.555], [8.168, 2.135, 19.854], [4.773, 0.698, 23.506], [10.026, 8.427, 21.744], [3.026, 8.429, 21.744], [1.247, 7.013, 19.965], [8.276, 7.316, 22.028], [9.004, 9.806, 17.972], [0.819, 5.832, 15.537], [4.775, 7.316, 22.029], [3.028, 4.651, 23.136], [10.213, 8.216, 18.172], [1.277, 5.947, 23.504], [3.248, 4.353, 14.882], [2.893, 3.368, 19.314], [0.994, 3.467, 11.258], [1.425, 1.987, 19.851], [10.031, 2.89, 19.064], [10.188, 3.311, 16.966], [8.277, 3.508, 23.56], [7.863, 9.899, 19.585], [10.024, 5.899, 21.548], [5.323, 5.653, 15.815], [8.276, 2.065, 22.035], [4.417, 1.361, 15.794], [1.276, 3.505, 23.563], [3.019, 0.65, 21.549], [9.369, 6.086, 17.15], [3.026, 5.9, 21.549], [10.022, 0.649, 21.55], [3.128, 6.545, 19.334], [4.776, 8.756, 23.557], [6.524, 0.65, 21.549], [8.916, 9.971, 14.355], [5.316, 9.834, 19.317], [1.273, 0.697, 23.508], [6.528, 5.9, 21.546], [6.529, 3.178, 21.746], [3.025, 9.903, 23.134], [5.69, 3.165, 14.266], [3.263, 2.895, 17.379], [4.864, 7.328, 19.997], [3.379, 4.725, 13.159], [7.224, 6.688, 16.182], [1.556, 1.626, 15.724], [10.36, 1.621, 16.215], [3.143, 9.036, 16.936], [9.218, 1.314, 14.928], [9.97, 1.101, 17.947], [6.543, 6.28, 18.298], [5.685, 0.036, 16.128], [3.249, 10.288, 19.603], [2.21, 2.248, 11.439], [10.043, 5.101, 12.845], [4.595, 1.884, 19.836], [9.972, 4.785, 16.073], [2.791, 0.221, 17.485], [6.172, 3.557, 17.729], [7.254, 1.393, 10.692]]}, "structure_after_r2SCAN": {"cell_angstrom": [10.5, 10.5, 29.0], "elements": "O O O O O O O O O O Si O O Si O Si O Si Si Si O O Si O Si Si O O O O O O O O O Si Si Si Si O O O O Si Si Si Si O O O O O O Si O Si Si Si O Si Si O O O Si O O O O O O O Hf O O Hf O O O Hf Hf O Hf O Hf Hf Hf Hf O Hf O O Hf O O O Hf Hf Hf O O O O O O O O O O O O Hf Hf O Hf Hf O O O Hf O O Hf O O O O O Hf O O O O O O Hf O O Hf O O O O Hf O O O Al Ho O Al Al O O O Al Ho Al O O Al O O O", "tags": "00000010100110011001011100111000000101111111001101010010101110101011111111121122221111221121212211222221111222121122121111112121212212212211222211111111111111111111", "positions_angstrom": [[5.554, 1.892, 6.413], [6.562, 4.452, 5.905], [10.26, 9.547, 7.85], [0.335, 1.472, 8.969], [4.855, 10.169, 7.778], [3.696, 0.195, 5.437], [0.418, 6.141, 10.621], [0.95, 10.071, 5.524], [1.747, 5.491, 12.857], [6.982, 8.707, 7.878], [5.445, 3.518, 6.707], [3.366, 7.196, 13.883], [5.142, 1.026, 12.454], [2.313, 3.588, 6.341], [0.058, 5.784, 8.116], [3.317, 7.191, 9.534], [3.878, 4.927, 19.413], [0.138, 5.9, 6.502], [1.889, 1.726, 8.573], [3.387, 8.146, 12.59], [4.656, 7.613, 8.683], [1.861, 7.767, 8.963], [2.542, 1.678, 16.366], [7.944, 3.801, 9.941], [2.177, 0.62, 5.897], [10.296, 10.442, 9.179], [5.907, 3.418, 11.588], [2.038, 9.011, 12.543], [8.258, 3.066, 12.51], [8.821, 9.131, 5.82], [3.919, 3.954, 6.249], [5.776, 3.847, 8.297], [0.394, 7.495, 6.152], [2.238, 0.575, 7.505], [6.264, 9.827, 5.637], [5.805, 10.158, 13.008], [7.304, 8.705, 6.265], [4.96, 2.566, 12.798], [1.172, 6.27, 9.212], [10.045, 9.836, 12.857], [8.76, 10.222, 9.78], [6.154, 5.644, 10.205], [3.575, 7.558, 11.074], [0.602, 5.05, 11.816], [7.601, 5.665, 6.347], [6.919, 4.729, 9.101], [7.406, 10.333, 10.601], [4.782, 8.991, 12.776], [7.612, 5.646, 7.97], [2.735, 5.64, 9.349], [9.173, 5.46, 5.901], [1.472, 1.038, 12.332], [2.057, 3.175, 7.888], [10.387, 9.056, 6.308], [0.671, 9.855, 10.419], [5.102, 0.3, 6.293], [5.921, 5.177, 11.726], [5.566, 8.991, 8.643], [3.442, 3.053, 12.443], [0.923, 10.075, 12.032], [7.468, 2.846, 11.145], [7.103, 7.134, 5.81], [4.557, 5.476, 12.37], [1.957, 2.213, 5.475], [8.402, 4.557, 13.237], [1.336, 4.87, 5.991], [6.092, 9.548, 10.069], [7.192, 5.476, 12.632], [2.748, 6.165, 17.185], [7.286, 9.966, 12.232], [2.761, 1.736, 9.909], [8.329, 4.667, 14.818], [10.033, 7.954, 16.103], [6.495, 0.864, 17.135], [7.75, 7.497, 19.781], [0.729, 7.552, 21.839], [4.307, 9.234, 16.131], [6.369, 10.328, 14.518], [7.729, 6.186, 23.315], [9.479, 4.887, 22.944], [4.231, 2.303, 21.842], [4.231, 6.183, 23.312], [6.041, 4.932, 19.239], [8.266, 4.792, 19.162], [4.761, 3.726, 16.004], [6.031, 8.474, 19.044], [5.977, 10.136, 22.941], [5.982, 4.89, 22.942], [8.465, 8.086, 14.841], [5.989, 1.372, 19.047], [5.978, 8.663, 21.55], [6.884, 8.773, 17.207], [0.728, 2.301, 21.844], [0.752, 4.71, 18.988], [0.728, 8.992, 23.364], [7.727, 0.934, 23.319], [2.254, 6.333, 15.318], [9.396, 6.558, 19.157], [9.477, 10.137, 22.942], [2.48, 3.412, 21.558], [9.479, 3.413, 21.556], [7.726, 8.992, 23.362], [4.232, 3.743, 23.369], [9.663, 9.98, 15.972], [1.526, 8.305, 15.751], [2.428, 8.594, 18.351], [7.7, 2.341, 19.699], [4.226, 0.934, 23.314], [9.479, 8.663, 21.552], [2.479, 8.664, 21.552], [0.71, 7.26, 19.769], [7.728, 7.551, 21.837], [8.4, 10.097, 17.786], [0.299, 6.009, 15.416], [4.228, 7.551, 21.838], [2.48, 4.887, 22.944], [9.599, 8.45, 18.028], [0.73, 6.182, 23.313], [3.145, 4.483, 14.898], [2.434, 3.548, 19.168], [0.961, 3.615, 11.222], [0.866, 2.241, 19.691], [9.55, 3.096, 18.942], [9.814, 3.492, 16.886], [7.73, 3.744, 23.369], [7.314, 10.147, 19.402], [9.476, 6.134, 21.357], [5.531, 5.394, 15.682], [7.729, 2.3, 21.844], [4.051, 1.472, 15.7], [0.728, 3.741, 23.372], [2.471, 0.885, 21.358], [8.889, 6.286, 17.022], [2.479, 6.136, 21.358], [9.475, 0.885, 21.359], [2.577, 6.721, 19.09], [4.228, 8.991, 23.365], [5.976, 0.885, 21.358], [8.664, 10.167, 14.197], [4.812, 10.151, 18.989], [0.726, 0.932, 23.316], [5.981, 6.135, 21.354], [5.982, 3.414, 21.555], [2.477, 10.138, 22.942], [5.499, 3.088, 14.178], [2.882, 3.032, 17.259], [4.288, 7.601, 19.796], [3.242, 4.728, 13.165], [6.889, 6.917, 16.069], [1.172, 1.85, 15.579], [9.984, 1.796, 16.112], [2.703, 9.176, 16.732], [8.888, 1.504, 14.778], [9.476, 1.319, 17.818], [6.03, 6.48, 18.132], [5.327, 0.122, 16.01], [2.772, 10.442, 19.43], [2.087, 2.316, 11.401], [9.747, 5.158, 12.664], [4.034, 2.089, 19.703], [9.537, 4.955, 16.028], [2.334, 0.368, 17.31], [5.723, 3.45, 17.925], [7.142, 1.422, 10.587]]}, "notes_on_the_results": {"known_limit": "Where our DFT code holds a lanthanide's 4f shell in the core, it uses pslibrary's PAW files with an added f projector. That projector was set by agreement with VASP, so a repeat in VASP isn't wholly independent. "}, "run_times": ["melt and quench of 2 cells with the learned potential PET-MAD, 64 runs (164 atoms): 3,241 to 6,886 s each on 4 vCPUs (AMD EPYC, Intel Xeon).", "r²SCAN relaxation in our DFT code, 128 runs (164 atoms): 120 to 968 s each on 16 vCPUs (AMD EPYC, Intel Xeon).", "HSE06 single point in our DFT code, 4 runs (164 atoms): 566 to 756 s each on 16 vCPUs (AMD EPYC, Intel Xeon)."]}